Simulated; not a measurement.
{"material": "ZrIr₃ on CdSe(0001)", "family": "metallic compounds on III–V and II–VI semiconductors", "design": {"semiconductor": "CdSe", "face": "(0001)", "contact": "ZrIr3"}, "name": "ZrIr₃ on CdSe(0001)", "semiconductor": "CdSe", "semiconductor_face": "(0001)", "contact": "ZrIr3", "contact_structure": "relaxed from COD 1523584", "contact_space_group": "Pm-3m", "spin": "none, so any magnetic order is left out", "terminating_element": null, "segregated_element": null, "method": "Periodic cells of alternating semiconductor and contact, each with two interfaces and its own orientation of the contact, which takes the strain. The learned potential PET-MAD chose each cell's endings and arrangement. Our DFT code then relaxed all but the semiconductor's middle in r²SCAN (PAW, 480 eV). A barrier joins r²SCAN's Fermi level to the bulk's HSE06 band edges through the electrostatic potential in that middle, with spin–orbit coupling in the valence edge. It is the named face's, and the interface energy is the mean of that face's and the opposite one's. The interface energy is against the bulk semiconductor and the strained contact, whose strain energy is the learned potential's, at the chemical potentials given, which are in the middle of any range that is left free, and against the pure element for any added atoms. That with no reservoir has each cell at the potentials that favour it least, of those that the two crystals allow. A relaxation has settled once its forces are under 0.12 eV/Å and the next step promises under 0.03 eV, or once they are under 0.35 eV/Å and two steps have gained under 0.03 eV.", "check_against_measurements": {"summary": "This method failed its comparison with measurements on such contacts. Against 47 published barriers of cleanly laid contacts on III–V crystals, nearly all pure metals and two on an antimony-covered face, it was 0.30 eV off (root mean square), and 0.19 eV too low on average. The difference between two contacts on one crystal was 0.22 eV off, which is worse than the 0.17 eV of predicting none, though the difference between two semiconductors under one metal did beat that. These compounds, the ordered alloys and interface energies are unchecked. So these values are this method's, and aren't known to be a real contact's.", "properties": {}}, "notes": ["on this polar face the barrier is rough, as the potential's slope in the semiconductor's middle is followed in a straight line to the face", "every interface is clean and at 0 K; the search lets the outer 3 to 4 Å of each crystal mix, which for a reactive metal can take up most or all of the contact, as that may be only 11 Å thick", "the search is short and can miss the lowest arrangement, and the barriers have no image lowering or band bending", "the k-mesh is shifted to leave out the zone's centre, so states at a band's very edge aren't sampled; a negative barrier means that the Fermi level lies in the band, and its size is rough", "VASP supplied the band edges' small steps from the k-mesh to the true extrema, and the spin–orbit shift", "the search could add or remove outer atoms, so the element that meets the contact needn't be the one that usually ends this face", "the comparison with measurements above has no II–VI crystal; in a separate one, electron barriers on ZnS, ZnTe and CdTe were nearly 0.4 eV too low"], "caution": "Some of these results are doubtful; see the notes after them.", "electron_barrier_eV": -0.4, "hole_barrier_eV": 1.82, "hse06_band_gap_eV": 1.41, "interface_energy_J_per_m2": 0.86, "interface_energy_with_no_reservoir_J_per_m2": 1.88, "values_are": "means over the cells", "cells_without_a_result": 0, "barrier_standard_error_eV": 0.1, "barrier_standard_error_is": "from these cells' scatter", "chemical_potentials_against_the_elements_eV": {"Cd": -0.76, "Se": -0.76, "Zr": -1.61, "Ir": -0.54}, "cells": [{"contact_face": "(111)", "contact_strains_percent": [2.8, 2.8], "area_angstrom2": 114.5, "formula": "Cd47Ir72Se56Zr25", "electron_barrier_eV": -0.54, "hole_barrier_eV": 1.96, "interface_energy_J_per_m2": 1.04, "rough_electron_barrier_at_the_opposite_face_eV": 0.52, "depth_of_the_deepest_atom_whose_bonding_differs_from_the_bulks_angstrom": 4.2, "k_mesh": [4, 4, 1], "largest_force_eV_per_angstrom": 0.074, "relaxation_settled": true, "thickest_mixed_layer_angstrom": 0.2, "contact_atoms": 97, "contact_atoms_over_3.6_angstrom_from_the_semiconductors": 64, "structure_from_the_learned_potential": {"lattice_angstrom": [[-2.173, 11.292, 0.0], [-8.692, -7.528, 0.0], [4.399, -2.065, 39.325]], "species": ["Ir", "Zr", "Ir", "Ir", "Zr", "Ir", "Ir", "Ir", "Zr", "Zr", "Ir", "Ir", "Ir", "Ir", "Ir", "Ir", "Ir", "Zr", "Zr", "Ir", "Ir", "Ir", "Ir", "Zr", "Ir", "Ir", "Ir", "Ir", "Ir", "Zr", "Ir", "Ir", "Se", "Se", "Se", "Se", "Se", "Se", "Cd", "Cd", "Cd", "Cd", "Cd", "Se", "Se", "Se", "Se", "Se", "Se", "Se", "Cd", "Cd", "Cd", "Cd", "Cd", "Cd", "Cd", "Se", "Se", "Se", "Se", "Se", "Se", "Se", "Cd", "Cd", "Cd", "Cd", "Cd", "Cd", "Cd", "Se", "Se", "Se", "Se", "Se", "Se", "Se", "Cd", "Cd", "Cd", "Cd", "Cd", "Cd", "Cd", "Se", "Se", "Se", "Se", "Se", "Se", "Se", "Cd", "Cd", "Cd", "Cd", "Cd", "Cd", "Cd", "Se", "Se", "Se", "Se", "Se", "Se", "Se", "Cd", "Cd", "Cd", "Cd", "Cd", "Cd", "Cd", "Se", "Se", "Se", "Se", "Se", "Se", "Se", "Cd", "Cd", "Cd", "Cd", "Cd", "Cd", "Cd", "Se", "Zr", "Se", "Se", "Se", "Se", "Se", "Se", "Se", "Zr", "Ir", "Zr", "Ir", "Zr", "Zr", "Ir", "Ir", "Ir", "Ir", "Ir", "Ir", "Ir", "Ir", "Ir", "Ir", "Ir", "Ir", "Ir", "Ir", "Ir", "Ir", "Ir", "Ir", "Ir", "Ir", "Ir", "Zr", "Zr", "Ir", "Zr", "Zr", "Zr", "Zr", "Zr", "Zr", "Ir", "Ir", "Ir", "Ir", "Ir", "Ir", "Ir", "Ir", "Ir", "Ir", "Ir", "Ir", "Zr", "Zr", "Zr", "Zr", "Ir", "Ir", "Ir", "Ir", "Ir", "Ir", "Ir", "Ir", "Ir", "Ir", "Ir", "Ir"], "cartesian_positions_angstrom": [[-6.309, -2.186, -16.549], [-4.138, -0.281, -16.492], [-5.726, 8.176, -16.508], [-9.002, -1.241, -16.497], [-9.559, 1.595, -16.466], [-6.874, 0.66, -16.504], [-7.361, 3.472, -16.504], [-7.905, 6.285, -16.51], [-8.451, -4.074, -16.481], [-5.183, 5.347, -16.475], [-3.568, 10.054, -16.474], [-4.646, 2.54, -16.483], [-2.479, 4.418, -16.479], [-10.08, 4.397, -16.473], [-1.934, 1.562, -16.461], [-3.003, 7.246, -16.452], [-5.733, -0.631, -14.333], [-5.19, -3.384, -14.373], [-6.299, 2.188, -14.336], [-7.845, -2.474, -14.294], [-3.05, -1.578, -14.293], [-6.843, 5.062, -14.279], [-3.553, 1.311, -14.275], [-1.96, 5.933, -14.306], [-1.383, 3.137, -14.261], [-4.666, 6.916, -14.257], [-7.352, -5.31, -14.263], [-4.044, 4.046, -14.228], [-8.941, 3.262, -14.208], [-0.853, 0.363, -14.234], [-8.375, 0.258, -14.146], [-2.57, 8.77, -14.097], [-9.438, 1.678, -12.513], [-6.274, 6.525, -12.303], [-8.788, -1.435, -12.272], [-4.613, 2.455, -12.265], [-8.939, -5.428, -12.261], [-1.732, -1.24, -12.239], [-4.587, -0.576, -11.923], [-6.899, -3.6, -11.834], [-7.403, 3.896, -11.813], [-2.409, 4.135, -11.791], [-3.501, 7.241, -11.746], [-4.329, -0.099, -9.357], [-6.64, 3.764, -9.316], [-6.53, -3.721, -9.27], [-4.213, 7.495, -9.239], [-2.187, 3.796, -9.225], [-10.828, 3.771, -9.46], [-8.657, 0.081, -9.375], [-8.684, -5.128, -8.423], [-1.971, 6.324, -8.363], [-6.597, -1.17, -8.402], [-8.84, 2.487, -8.378], [-2.03, -1.21, -8.431], [-4.399, 2.463, -8.477], [-6.479, 6.279, -8.447], [-8.692, -5.018, -5.757], [-2.173, 6.273, -5.757], [-6.519, -1.255, -5.757], [-8.692, 2.509, -5.757], [-2.173, -1.255, -5.757], [-4.346, 2.509, -5.757], [-6.519, 6.273, -5.757], [-6.519, -3.764, -4.877], [-8.692, 0.0, -4.877], [-4.346, 0.0, -4.877], [-6.519, 3.764, -4.877], [0.0, 0.0, -4.877], [-2.173, 3.764, -4.877], [-4.346, 7.528, -4.877], [-6.519, -3.764, -2.212], [-8.692, 0.0, -2.212], [-4.346, 0.0, -2.212], [-6.519, 3.764, -2.212], [0.0, 0.0, -2.212], [-2.173, 3.764, -2.212], [-4.346, 7.528, -2.212], [-8.692, -5.018, -1.332], [-2.173, 6.273, -1.332], [-6.519, -1.255, -1.332], [-8.692, 2.509, -1.332], [-2.173, -1.255, -1.332], [-4.346, 2.509, -1.332], [-6.519, 6.273, -1.332], [-8.692, -5.018, 1.332], [-2.173, 6.273, 1.332], [-6.519, -1.255, 1.332], [-8.692, 2.509, 1.332], [-2.173, -1.255, 1.332], [-4.346, 2.509, 1.332], [-6.519, 6.273, 1.332], [-6.519, -3.764, 2.212], [-8.692, 0.0, 2.212], [-4.346, 0.0, 2.212], [-6.519, 3.764, 2.212], [0.0, 0.0, 2.212], [-2.173, 3.764, 2.212], [-4.346, 7.528, 2.212], [-6.519, -3.764, 4.877], [-8.692, 0.0, 4.877], [-4.346, 0.0, 4.877], [-6.519, 3.764, 4.877], [0.0, 0.0, 4.877], [-2.173, 3.764, 4.877], [-4.346, 7.528, 4.877], [-8.692, -5.018, 5.757], [-2.173, 6.273, 5.757], [-6.519, -1.255, 5.757], [-8.692, 2.509, 5.757], [-2.173, -1.255, 5.757], [-4.346, 2.509, 5.757], [-6.519, 6.273, 5.757], [-8.535, -5.082, 8.416], [-2.131, 6.185, 8.662], [-6.46, -1.234, 8.427], [-8.615, 2.521, 8.455], [-2.209, -1.169, 8.432], [-4.437, 2.49, 8.443], [-6.598, 6.266, 8.389], [-2.122, 3.495, 8.988], [-4.428, 7.609, 9.033], [-8.542, 0.033, 9.312], [-2.121, 11.211, 9.268], [-6.469, -3.707, 9.44], [-4.401, 0.061, 9.531], [-6.527, 3.835, 9.584], [-4.958, 6.37, 11.452], [-2.462, 5.873, 11.63], [-2.185, 3.152, 11.758], [-9.732, 0.636, 11.758], [-5.844, 2.073, 11.796], [-7.391, -2.746, 11.818], [-4.122, -1.364, 11.841], [-7.809, 4.958, 11.851], [-0.48, 0.166, 11.9], [-5.136, 8.255, 13.717], [-5.695, -2.109, 13.677], [-4.066, 2.677, 13.755], [-6.832, 3.529, 13.718], [-8.374, -1.08, 13.803], [-9.528, 4.514, 13.811], [-4.483, 5.538, 13.787], [-1.371, 1.691, 13.783], [-1.831, 4.558, 13.861], [-7.333, 6.382, 13.865], [-2.41, 7.396, 13.871], [-6.301, 0.804, 13.878], [-3.497, -0.172, 13.885], [-7.802, -3.957, 13.904], [-8.948, 1.692, 13.911], [-3.039, 10.136, 13.927], [-4.565, -3.292, 15.986], [-3.518, 4.216, 16.019], [-2.98, 1.452, 16.023], [-8.389, 3.308, 16.035], [-4.047, 7.062, 16.018], [-5.672, 2.346, 16.025], [-7.314, -2.365, 16.039], [-9.991, -1.433, 16.05], [-2.448, -1.464, 16.044], [-6.761, -5.216, 16.049], [-7.847, 0.428, 16.06], [-6.206, 5.149, 16.019], [-5.145, -0.496, 16.034], [-0.267, 0.457, 16.069], [-0.77, 3.253, 16.1], [-10.541, 1.427, 16.133], [-2.977, 5.803, 18.304], [-7.313, 2.037, 18.326], [-1.898, 0.157, 18.316], [-6.222, -3.611, 18.314], [-10.015, 2.988, 18.33], [-5.69, 6.738, 18.287], [-8.939, -2.663, 18.31], [-4.594, 1.092, 18.298], [-9.481, 0.15, 18.34], [-5.136, 3.908, 18.288], [-8.384, -5.507, 18.32], [-4.07, -1.728, 18.315], [-3.519, 8.621, 18.314], [-7.828, 4.857, 18.324], [-2.411, 2.98, 18.324], [-6.758, -0.791, 18.306], [-4.053, 2.657, 20.548], [-8.377, -1.105, 20.566], [-5.141, 8.306, 20.539], [-9.466, 4.543, 20.574], [-2.411, 7.355, 20.563], [-6.754, 3.596, 20.572], [-1.324, 1.71, 20.583], [-5.676, -2.043, 20.591], [-1.865, 4.544, 20.558], [-6.223, 0.777, 20.598], [-2.975, 10.197, 20.575], [-7.31, 6.431, 20.579], [-4.587, 5.475, 20.56], [-8.933, 1.719, 20.598], [-3.53, -0.166, 20.571], [-7.848, -3.919, 20.576]]}, "structure_relaxed_in_r2scan": {"lattice_angstrom": [[-2.173, 11.292, 0.0], [-8.692, -7.528, 0.0], [4.402, -2.056, 39.288]], "species": ["Ir", "Zr", "Ir", "Ir", "Zr", "Ir", "Ir", "Ir", "Zr", "Zr", "Ir", "Ir", "Ir", "Ir", "Ir", "Ir", "Ir", "Zr", "Zr", "Ir", "Ir", "Ir", "Ir", "Zr", "Ir", "Ir", "Ir", "Ir", "Ir", "Zr", "Ir", "Ir", "Se", "Se", "Se", "Se", "Se", "Se", "Cd", "Cd", "Cd", "Cd", "Cd", "Se", "Se", "Se", "Se", "Se", "Se", "Se", "Cd", "Cd", "Cd", "Cd", "Cd", "Cd", "Cd", "Se", "Se", "Se", "Se", "Se", "Se", "Se", "Cd", "Cd", "Cd", "Cd", "Cd", "Cd", "Cd", "Se", "Se", "Se", "Se", "Se", "Se", "Se", "Cd", "Cd", "Cd", "Cd", "Cd", "Cd", "Cd", "Se", "Se", "Se", "Se", "Se", "Se", "Se", "Cd", "Cd", "Cd", "Cd", "Cd", "Cd", "Cd", "Se", "Se", "Se", "Se", "Se", "Se", "Se", "Cd", "Cd", "Cd", "Cd", "Cd", "Cd", "Cd", "Se", "Se", "Se", "Se", "Se", "Se", "Se", "Cd", "Cd", "Cd", "Cd", "Cd", "Cd", "Cd", "Se", "Zr", "Se", "Se", "Se", "Se", "Se", "Se", "Se", "Zr", "Ir", "Zr", "Ir", "Zr", "Zr", "Ir", "Ir", "Ir", "Ir", "Ir", "Ir", "Ir", "Ir", "Ir", "Ir", "Ir", "Ir", "Ir", "Ir", "Ir", "Ir", "Ir", "Ir", "Ir", "Ir", "Ir", "Zr", "Zr", "Ir", "Zr", "Zr", "Zr", "Zr", "Zr", "Zr", "Ir", "Ir", "Ir", "Ir", "Ir", "Ir", "Ir", "Ir", "Ir", "Ir", "Ir", "Ir", "Zr", "Zr", "Zr", "Zr", "Ir", "Ir", "Ir", "Ir", "Ir", "Ir", "Ir", "Ir", "Ir", "Ir", "Ir", "Ir"], "cartesian_positions_angstrom": [[-6.291, -2.195, -16.539], [-4.117, -0.286, -16.477], [-5.748, 8.165, -16.511], [-9.021, -1.244, -16.483], [-9.542, 1.583, -16.451], [-6.851, 0.656, -16.505], [-7.346, 3.472, -16.497], [-7.903, 6.304, -16.52], [-8.449, -4.074, -16.475], [-5.17, 5.338, -16.455], [-3.548, 10.04, -16.466], [-4.67, 2.533, -16.494], [-2.461, 4.423, -16.477], [-10.093, 4.393, -16.482], [-1.924, 1.549, -16.473], [-3.01, 7.24, -16.453], [-5.748, -0.634, -14.347], [-5.178, -3.397, -14.362], [-6.296, 2.177, -14.34], [-7.83, -2.478, -14.302], [-3.066, -1.585, -14.281], [-6.864, 5.075, -14.289], [-3.574, 1.329, -14.278], [-1.972, 5.94, -14.308], [-1.383, 3.128, -14.262], [-4.669, 6.911, -14.259], [-7.355, -5.32, -14.261], [-4.041, 4.039, -14.227], [-8.927, 3.28, -14.242], [-0.846, 0.379, -14.263], [-8.342, 0.23, -14.178], [-2.586, 8.764, -14.103], [-9.381, 1.699, -12.558], [-6.25, 6.495, -12.317], [-8.824, -1.448, -12.288], [-4.646, 2.448, -12.251], [-8.931, -5.428, -12.296], [-1.708, -1.215, -12.268], [-4.551, -0.596, -11.956], [-6.886, -3.566, -11.854], [-7.364, 3.878, -11.824], [-2.43, 4.123, -11.807], [-3.482, 7.276, -11.763], [-4.337, -0.099, -9.364], [-6.648, 3.768, -9.296], [-6.544, -3.719, -9.265], [-4.228, 7.494, -9.241], [-2.201, 3.788, -9.224], [-10.841, 3.777, -9.438], [-8.666, 0.082, -9.358], [-8.693, -5.121, -8.436], [-1.989, 6.318, -8.374], [-6.601, -1.17, -8.411], [-8.848, 2.488, -8.379], [-2.045, -1.215, -8.446], [-4.413, 2.46, -8.501], [-6.492, 6.29, -8.463], [-8.692, -5.018, -5.757], [-2.173, 6.273, -5.757], [-6.519, -1.255, -5.757], [-8.692, 2.509, -5.757], [-2.173, -1.255, -5.757], [-4.346, 2.509, -5.757], [-6.519, 6.273, -5.757], [-6.519, -3.764, -4.877], [-8.692, 0.0, -4.877], [-4.346, 0.0, -4.877], [-6.519, 3.764, -4.877], [0.0, 0.0, -4.877], [-2.173, 3.764, -4.877], [-4.346, 7.528, -4.877], [-6.519, -3.764, -2.212], [-8.692, 0.0, -2.212], [-4.346, 0.0, -2.212], [-6.519, 3.764, -2.212], [0.0, 0.0, -2.212], [-2.173, 3.764, -2.212], [-4.346, 7.528, -2.212], [-8.692, -5.018, -1.332], [-2.173, 6.273, -1.332], [-6.519, -1.255, -1.332], [-8.692, 2.509, -1.332], [-2.173, -1.255, -1.332], [-4.346, 2.509, -1.332], [-6.519, 6.273, -1.332], [-8.692, -5.018, 1.332], [-2.173, 6.273, 1.332], [-6.519, -1.255, 1.332], [-8.692, 2.509, 1.332], [-2.173, -1.255, 1.332], [-4.346, 2.509, 1.332], [-6.519, 6.273, 1.332], [-6.519, -3.764, 2.212], [-8.692, 0.0, 2.212], [-4.346, 0.0, 2.212], [-6.519, 3.764, 2.212], [0.0, 0.0, 2.212], [-2.173, 3.764, 2.212], [-4.346, 7.528, 2.212], [-6.519, -3.764, 4.877], [-8.692, 0.0, 4.877], [-4.346, 0.0, 4.877], [-6.519, 3.764, 4.877], [0.0, 0.0, 4.877], [-2.173, 3.764, 4.877], [-4.346, 7.528, 4.877], [-8.692, -5.018, 5.757], [-2.173, 6.273, 5.757], [-6.519, -1.255, 5.757], [-8.692, 2.509, 5.757], [-2.173, -1.255, 5.757], [-4.346, 2.509, 5.757], [-6.519, 6.273, 5.757], [-8.523, -5.074, 8.405], [-2.126, 6.191, 8.626], [-6.46, -1.239, 8.422], [-8.602, 2.527, 8.443], [-2.211, -1.168, 8.431], [-4.43, 2.494, 8.422], [-6.582, 6.27, 8.383], [-2.114, 3.514, 8.985], [-4.402, 7.61, 9.076], [-8.549, 0.031, 9.309], [-2.113, 11.222, 9.265], [-6.451, -3.712, 9.473], [-4.415, 0.07, 9.556], [-6.502, 3.842, 9.614], [-4.984, 6.426, 11.482], [-2.478, 5.891, 11.668], [-2.207, 3.16, 11.751], [-9.676, 0.607, 11.771], [-5.863, 2.08, 11.799], [-7.408, -2.729, 11.815], [-4.1, -1.367, 11.855], [-7.812, 4.93, 11.866], [-0.467, 0.145, 11.914], [-5.12, 8.29, 13.734], [-5.681, -2.129, 13.666], [-4.063, 2.676, 13.745], [-6.865, 3.51, 13.707], [-8.366, -1.069, 13.797], [-9.522, 4.545, 13.82], [-4.476, 5.558, 13.783], [-1.387, 1.692, 13.736], [-1.844, 4.533, 13.862], [-7.33, 6.376, 13.858], [-2.399, 7.412, 13.858], [-6.298, 0.808, 13.88], [-3.514, -0.173, 13.895], [-7.791, -3.94, 13.903], [-8.952, 1.687, 13.919], [-3.044, 10.153, 13.928], [-4.558, -3.31, 15.984], [-3.536, 4.212, 16.01], [-3.008, 1.436, 16.009], [-8.422, 3.306, 16.03], [-4.055, 7.053, 16.026], [-5.67, 2.354, 16.019], [-7.306, -2.363, 16.033], [-9.969, -1.451, 16.032], [-2.445, -1.467, 16.054], [-6.775, -5.216, 16.054], [-7.844, 0.415, 16.057], [-6.224, 5.138, 16.0], [-5.155, -0.504, 16.021], [-0.273, 0.462, 16.064], [-0.769, 3.239, 16.075], [-10.55, 1.414, 16.12], [-2.962, 5.801, 18.303], [-7.309, 2.039, 18.322], [-1.893, 0.155, 18.32], [-6.216, -3.609, 18.318], [-10.018, 2.978, 18.307], [-5.691, 6.732, 18.26], [-8.934, -2.674, 18.289], [-4.601, 1.085, 18.279], [-9.482, 0.156, 18.309], [-5.139, 3.916, 18.266], [-8.397, -5.493, 18.3], [-4.074, -1.724, 18.291], [-3.515, 8.612, 18.292], [-7.829, 4.858, 18.297], [-2.409, 2.984, 18.283], [-6.759, -0.789, 18.292], [-4.052, 2.662, 20.506], [-8.382, -1.1, 20.534], [-5.143, 8.307, 20.508], [-9.47, 4.55, 20.539], [-2.408, 7.38, 20.541], [-6.751, 3.611, 20.551], [-1.331, 1.733, 20.561], [-5.679, -2.033, 20.576], [-1.864, 4.533, 20.534], [-6.216, 0.784, 20.569], [-2.962, 10.187, 20.549], [-7.303, 6.428, 20.554], [-4.591, 5.483, 20.535], [-8.936, 1.72, 20.567], [-3.53, -0.159, 20.549], [-7.852, -3.916, 20.561]]}}, {"contact_face": "(110)", "contact_strains_percent": [-2.9, -4.8], "area_angstrom2": 81.8, "formula": "Cd34Ir52Se41Zr22", "electron_barrier_eV": -0.11, "hole_barrier_eV": 1.53, "interface_energy_J_per_m2": 0.64, "rough_electron_barrier_at_the_opposite_face_eV": 0.19, "depth_of_the_deepest_atom_whose_bonding_differs_from_the_bulks_angstrom": 3.6, "k_mesh": [4, 4, 1], "largest_force_eV_per_angstrom": 0.082, "relaxation_settled": true, "thickest_mixed_layer_angstrom": 2.0, "contact_atoms": 74, "contact_atoms_over_3.6_angstrom_from_the_semiconductors": 47, "structure_from_the_learned_potential": {"lattice_angstrom": [[0.0, 7.528, 0.0], [-10.865, -3.764, 0.0], [3.734, 1.612, 40.007]], "species": ["Zr", "Zr", "Zr", "Zr", "Ir", "Ir", "Ir", "Ir", "Ir", "Ir", "Ir", "Ir", "Ir", "Ir", "Ir", "Ir", "Ir", "Ir", "Zr", "Zr", "Zr", "Zr", "Se", "Ir", "Ir", "Cd", "Se", "Se", "Se", "Se", "Zr", "Cd", "Cd", "Cd", "Se", "Se", "Se", "Se", "Se", "Cd", "Cd", "Cd", "Cd", "Cd", "Se", "Se", "Se", "Se", "Se", "Cd", "Cd", "Cd", "Cd", "Cd", "Se", "Se", "Se", "Se", "Se", "Cd", "Cd", "Cd", "Cd", "Cd", "Se", "Se", "Se", "Se", "Se", "Cd", "Cd", "Cd", "Cd", "Cd", "Se", "Se", "Se", "Se", "Se", "Cd", "Cd", "Cd", "Cd", "Cd", "Se", "Se", "Se", "Se", "Se", "Cd", "Cd", "Cd", "Cd", "Cd", "Se", "Se", "Se", "Se", "Se", "Se", "Zr", "Ir", "Zr", "Zr", "Zr", "Zr", "Ir", "Ir", "Ir", "Ir", "Ir", "Ir", "Ir", "Ir", "Ir", "Ir", "Ir", "Ir", "Ir", "Ir", "Ir", "Zr", "Zr", "Zr", "Zr", "Ir", "Ir", "Ir", "Ir", "Ir", "Ir", "Ir", "Ir", "Zr", "Zr", "Zr", "Zr", "Ir", "Ir", "Ir", "Ir", "Ir", "Ir", "Ir", "Ir", "Ir", "Ir", "Ir", "Ir"], "cartesian_positions_angstrom": [[-4.741, 0.035, -17.632], [-4.746, 3.836, -17.552], [-10.18, 3.801, -17.56], [-10.171, 0.085, -17.491], [-7.462, 3.814, -17.468], [-2.021, 0.014, -17.468], [-7.463, 0.052, -17.457], [-2.013, 3.854, -17.462], [-6.144, 1.938, -16.148], [-3.337, 1.944, -16.149], [-8.807, -1.848, -16.14], [-0.671, 1.943, -16.138], [-3.39, 5.681, -16.066], [-6.1, -1.846, -16.031], [-8.822, 1.984, -16.019], [-0.657, 5.719, -16.003], [-4.76, 0.074, -14.811], [-10.15, 3.945, -14.642], [-1.994, 3.824, -14.528], [-7.601, 0.049, -14.498], [-2.0, 0.088, -14.501], [-7.422, 3.835, -14.469], [-4.743, 2.609, -14.28], [-10.174, -0.879, -14.029], [-4.68, 5.201, -13.801], [-10.255, 1.706, -13.32], [-2.52, 5.738, -12.474], [-6.811, -1.854, -12.45], [-7.084, 1.705, -12.309], [-2.432, 1.792, -12.309], [-4.766, 0.071, -12.247], [-10.641, -2.969, -12.042], [-9.236, -0.268, -11.571], [-4.367, 3.87, -11.25], [-10.82, -3.764, -9.482], [-4.387, -0.032, -9.469], [-6.367, 3.729, -9.369], [-2.282, 3.772, -9.319], [-8.741, -0.067, -9.069], [-11.016, -1.328, -8.398], [-6.469, -1.35, -8.407], [-8.641, 2.542, -8.466], [-2.167, 6.259, -8.454], [-4.323, 2.396, -8.322], [-10.865, -1.255, -5.757], [-6.519, -1.255, -5.757], [-8.692, 2.509, -5.757], [-2.173, 6.273, -5.757], [-4.346, 2.509, -5.757], [-8.692, 0.0, -4.877], [-4.346, 0.0, -4.877], [-6.519, 3.764, -4.877], [0.0, 0.0, -4.877], [-2.173, 3.764, -4.877], [-8.692, 0.0, -2.212], [-4.346, 0.0, -2.212], [-6.519, 3.764, -2.212], [0.0, 0.0, -2.212], [-2.173, 3.764, -2.212], [-10.865, -1.255, -1.332], [-6.519, -1.255, -1.332], [-8.692, 2.509, -1.332], [-2.173, 6.273, -1.332], [-4.346, 2.509, -1.332], [-10.865, -1.255, 1.332], [-6.519, -1.255, 1.332], [-8.692, 2.509, 1.332], [-2.173, 6.273, 1.332], [-4.346, 2.509, 1.332], [-8.692, 0.0, 2.212], [-4.346, 0.0, 2.212], [-6.519, 3.764, 2.212], [0.0, 0.0, 2.212], [-2.173, 3.764, 2.212], [-8.692, 0.0, 4.877], [-4.346, 0.0, 4.877], [-6.519, 3.764, 4.877], [0.0, 0.0, 4.877], [-2.173, 3.764, 4.877], [-10.865, -1.255, 5.757], [-6.519, -1.255, 5.757], [-8.692, 2.509, 5.757], [-2.173, 6.273, 5.757], [-4.346, 2.509, 5.757], [-10.892, -1.264, 8.377], [-6.597, -1.284, 8.532], [-8.59, 2.58, 8.439], [-2.152, 6.243, 8.398], [-4.427, 2.53, 8.45], [-4.371, -0.01, 9.141], [-8.783, 0.078, 9.274], [0.036, 7.473, 9.24], [-2.191, 3.728, 9.288], [-6.486, 3.785, 9.6], [-10.463, 1.445, 11.357], [-10.717, -2.166, 11.621], [-3.64, -0.211, 11.73], [-2.936, 3.65, 11.888], [-7.073, 3.573, 12.288], [-7.279, -0.227, 12.417], [-1.142, 7.036, 12.601], [-1.054, 4.457, 13.394], [-3.775, 1.681, 13.713], [-9.201, 1.63, 13.753], [-9.099, -2.122, 13.768], [-3.733, 5.411, 13.827], [-6.449, 1.676, 13.86], [-6.418, -2.104, 13.878], [-1.01, 1.828, 13.897], [-10.516, 3.533, 15.128], [-2.371, -0.174, 15.197], [-5.071, 3.535, 15.319], [-7.777, -0.212, 15.318], [-5.091, -0.203, 15.319], [-7.772, 3.535, 15.323], [-10.47, -0.2, 15.364], [-2.379, 3.516, 15.408], [-9.153, -2.136, 16.668], [-9.161, 1.704, 16.672], [-3.695, 5.467, 16.692], [-3.713, 1.627, 16.72], [-1.006, 5.47, 16.699], [-6.419, -2.105, 16.745], [-6.427, 1.663, 16.766], [-0.992, 1.628, 16.772], [-10.504, 3.535, 18.193], [-5.071, -0.224, 18.192], [-10.515, -0.209, 18.157], [-5.061, 3.544, 18.173], [-2.361, -0.227, 18.206], [-7.806, -0.229, 18.137], [-2.356, 3.554, 18.17], [-7.798, 3.547, 18.18], [-3.72, 1.667, 19.61], [-9.149, 1.648, 19.594], [-3.729, 5.422, 19.619], [-9.154, -2.088, 19.605], [-1.003, 1.675, 19.602], [-6.44, 1.655, 19.623], [-1.003, 5.415, 19.607], [-6.438, -2.097, 19.61], [-2.381, -0.227, 21.046], [-7.799, -0.213, 21.049], [-2.37, 3.55, 21.042], [-7.802, 3.537, 21.02], [-5.084, -0.211, 21.049], [-10.497, -0.214, 21.058], [-5.073, 3.534, 21.047], [-10.499, 3.537, 21.024]]}, "structure_relaxed_in_r2scan": {"lattice_angstrom": [[0.0, 7.528, 0.0], [-10.865, -3.764, 0.0], [3.74, 1.581, 40.041]], "species": ["Zr", "Zr", "Zr", "Zr", "Ir", "Ir", "Ir", "Ir", "Ir", "Ir", "Ir", "Ir", "Ir", "Ir", "Ir", "Ir", "Ir", "Ir", "Zr", "Zr", "Zr", "Zr", "Se", "Ir", "Ir", "Cd", "Se", "Se", "Se", "Se", "Zr", "Cd", "Cd", "Cd", "Se", "Se", "Se", "Se", "Se", "Cd", "Cd", "Cd", "Cd", "Cd", "Se", "Se", "Se", "Se", "Se", "Cd", "Cd", "Cd", "Cd", "Cd", "Se", "Se", "Se", "Se", "Se", "Cd", "Cd", "Cd", "Cd", "Cd", "Se", "Se", "Se", "Se", "Se", "Cd", "Cd", "Cd", "Cd", "Cd", "Se", "Se", "Se", "Se", "Se", "Cd", "Cd", "Cd", "Cd", "Cd", "Se", "Se", "Se", "Se", "Se", "Cd", "Cd", "Cd", "Cd", "Cd", "Se", "Se", "Se", "Se", "Se", "Se", "Zr", "Ir", "Zr", "Zr", "Zr", "Zr", "Ir", "Ir", "Ir", "Ir", "Ir", "Ir", "Ir", "Ir", "Ir", "Ir", "Ir", "Ir", "Ir", "Ir", "Ir", "Zr", "Zr", "Zr", "Zr", "Ir", "Ir", "Ir", "Ir", "Ir", "Ir", "Ir", "Ir", "Zr", "Zr", "Zr", "Zr", "Ir", "Ir", "Ir", "Ir", "Ir", "Ir", "Ir", "Ir", "Ir", "Ir", "Ir", "Ir"], "cartesian_positions_angstrom": [[-4.769, -0.003, -17.693], [-4.774, 3.799, -17.632], [-10.215, 3.772, -17.662], [-10.194, 0.046, -17.529], [-7.493, 3.789, -17.492], [-2.056, -0.023, -17.507], [-7.5, 0.014, -17.48], [-2.037, 3.812, -17.467], [-6.161, 1.887, -16.186], [-3.378, 1.896, -16.196], [-8.858, -1.898, -16.131], [-0.674, 1.895, -16.139], [-3.437, 5.643, -16.109], [-6.11, -1.879, -16.084], [-8.876, 1.986, -16.027], [-0.667, 5.709, -16.047], [-4.792, 0.044, -14.858], [-10.174, 3.886, -14.678], [-2.023, 3.771, -14.588], [-7.64, -0.011, -14.559], [-2.043, 0.033, -14.543], [-7.404, 3.807, -14.507], [-4.752, 2.597, -14.332], [-10.213, -1.018, -14.028], [-4.717, 5.163, -13.826], [-10.355, 1.586, -13.405], [-2.549, 5.695, -12.462], [-6.851, -1.912, -12.413], [-7.068, 1.688, -12.349], [-2.448, 1.77, -12.35], [-4.814, 0.013, -12.297], [-10.646, -3.011, -12.05], [-9.168, -0.288, -11.602], [-4.355, 3.802, -11.308], [-10.813, -3.76, -9.462], [-4.383, -0.041, -9.487], [-6.358, 3.723, -9.349], [-2.271, 3.762, -9.312], [-8.743, -0.051, -9.065], [-11.008, -1.319, -8.405], [-6.464, -1.339, -8.425], [-8.623, 2.556, -8.476], [-2.177, 6.257, -8.485], [-4.314, 2.382, -8.331], [-10.865, -1.255, -5.757], [-6.519, -1.255, -5.757], [-8.692, 2.509, -5.757], [-2.173, 6.273, -5.757], [-4.346, 2.509, -5.757], [-8.692, 0.0, -4.877], [-4.346, 0.0, -4.877], [-6.519, 3.764, -4.877], [0.0, 0.0, -4.877], [-2.173, 3.764, -4.877], [-8.692, 0.0, -2.212], [-4.346, 0.0, -2.212], [-6.519, 3.764, -2.212], [0.0, 0.0, -2.212], [-2.173, 3.764, -2.212], [-10.865, -1.255, -1.332], [-6.519, -1.255, -1.332], [-8.692, 2.509, -1.332], [-2.173, 6.273, -1.332], [-4.346, 2.509, -1.332], [-10.865, -1.255, 1.332], [-6.519, -1.255, 1.332], [-8.692, 2.509, 1.332], [-2.173, 6.273, 1.332], [-4.346, 2.509, 1.332], [-8.692, 0.0, 2.212], [-4.346, 0.0, 2.212], [-6.519, 3.764, 2.212], [0.0, 0.0, 2.212], [-2.173, 3.764, 2.212], [-8.692, 0.0, 4.877], [-4.346, 0.0, 4.877], [-6.519, 3.764, 4.877], [0.0, 0.0, 4.877], [-2.173, 3.764, 4.877], [-10.865, -1.255, 5.757], [-6.519, -1.255, 5.757], [-8.692, 2.509, 5.757], [-2.173, 6.273, 5.757], [-4.346, 2.509, 5.757], [-10.844, -1.251, 8.335], [-6.572, -1.283, 8.517], [-8.563, 2.503, 8.436], [-2.121, 6.242, 8.397], [-4.335, 2.571, 8.478], [-4.35, 0.011, 9.138], [-8.756, 0.022, 9.407], [0.096, 7.478, 9.207], [-2.076, 3.746, 9.388], [-6.478, 3.766, 9.56], [-10.542, 1.488, 11.401], [-10.522, -2.136, 11.499], [-3.694, -0.278, 11.704], [-2.64, 3.471, 12.072], [-7.024, 3.5, 12.292], [-7.373, -0.275, 12.426], [-1.15, 7.2, 12.464], [-1.038, 4.799, 13.589], [-3.785, 1.602, 13.824], [-9.192, 1.579, 13.794], [-9.159, -2.166, 13.809], [-3.765, 5.352, 13.839], [-6.473, 1.611, 13.826], [-6.457, -2.171, 13.836], [-1.044, 2.054, 13.651], [-10.58, 3.481, 15.054], [-2.357, -0.283, 15.12], [-5.118, 3.482, 15.309], [-7.785, -0.279, 15.289], [-5.13, -0.275, 15.283], [-7.793, 3.475, 15.313], [-10.492, -0.288, 15.389], [-2.407, 3.475, 15.403], [-9.207, -2.215, 16.659], [-9.204, 1.645, 16.654], [-3.706, 5.418, 16.677], [-3.709, 1.542, 16.673], [-1.022, 5.406, 16.72], [-6.444, -2.167, 16.75], [-6.44, 1.598, 16.761], [-1.024, 1.553, 16.735], [-10.523, 3.477, 18.204], [-5.094, -0.286, 18.18], [-10.537, -0.288, 18.151], [-5.09, 3.48, 18.16], [-2.399, -0.284, 18.206], [-7.837, -0.284, 18.127], [-2.391, 3.485, 18.146], [-7.827, 3.48, 18.153], [-3.748, 1.603, 19.599], [-9.178, 1.581, 19.584], [-3.754, 5.355, 19.617], [-9.174, -2.151, 19.609], [-1.027, 1.617, 19.585], [-6.463, 1.591, 19.608], [-1.033, 5.348, 19.592], [-6.466, -2.161, 19.6], [-2.408, -0.289, 21.041], [-7.822, -0.268, 21.041], [-2.406, 3.476, 21.042], [-7.822, 3.462, 20.999], [-5.117, -0.278, 21.04], [-10.524, -0.277, 21.046], [-5.1, 3.462, 21.037], [-10.52, 3.467, 21.021]]}}, {"contact_face": "(100)", "contact_strains_percent": [-3.9, -4.8], "area_angstrom2": 114.5, "formula": "Cd49Ir77Se57Zr32", "electron_barrier_eV": -0.45, "hole_barrier_eV": 1.87, "interface_energy_J_per_m2": 0.72, "rough_electron_barrier_at_the_opposite_face_eV": -0.35, "k_mesh": [4, 2, 1], "largest_force_eV_per_angstrom": 0.048, "relaxation_settled": true, "thickest_mixed_layer_angstrom": 0.0, "contact_atoms": 109, "contact_atoms_over_3.6_angstrom_from_the_semiconductors": 80, "structure_from_the_learned_potential": {"lattice_angstrom": [[0.0, 7.528, 0.0], [-15.211, -3.764, 0.0], [-4.212, -1.731, 41.256]], "species": ["Ir", "Ir", "Ir", "Ir", "Ir", "Ir", "Ir", "Ir", "Ir", "Ir", "Ir", "Ir", "Ir", "Ir", "Ir", "Ir", "Ir", "Ir", "Ir", "Ir", "Ir", "Ir", "Ir", "Zr", "Zr", "Zr", "Zr", "Zr", "Zr", "Zr", "Zr", "Se", "Se", "Se", "Se", "Se", "Se", "Se", "Se", "Cd", "Cd", "Cd", "Cd", "Cd", "Cd", "Cd", "Se", "Se", "Se", "Se", "Se", "Se", "Se", "Cd", "Cd", "Cd", "Cd", "Cd", "Cd", "Cd", "Se", "Se", "Se", "Se", "Se", "Se", "Se", "Cd", "Cd", "Cd", "Cd", "Cd", "Cd", "Cd", "Se", "Se", "Se", "Se", "Se", "Se", "Se", "Cd", "Cd", "Cd", "Cd", "Cd", "Cd", "Cd", "Se", "Se", "Se", "Se", "Se", "Se", "Se", "Cd", "Cd", "Cd", "Cd", "Cd", "Cd", "Cd", "Se", "Se", "Se", "Se", "Se", "Se", "Se", "Cd", "Cd", "Cd", "Cd", "Cd", "Cd", "Cd", "Se", "Se", "Se", "Se", "Se", "Se", "Se", "Cd", "Cd", "Cd", "Cd", "Cd", "Cd", "Cd", "Se", "Se", "Se", "Se", "Se", "Se", "Se", "Zr", "Zr", "Zr", "Zr", "Zr", "Zr", "Zr", "Zr", "Ir", "Ir", "Ir", "Ir", "Ir", "Ir", "Ir", "Ir", "Ir", "Ir", "Ir", "Ir", "Ir", "Ir", "Ir", "Ir", "Ir", "Ir", "Ir", "Ir", "Ir", "Ir", "Zr", "Zr", "Zr", "Zr", "Zr", "Zr", "Zr", "Zr", "Ir", "Ir", "Ir", "Ir", "Ir", "Ir", "Ir", "Ir", "Ir", "Ir", "Ir", "Ir", "Ir", "Ir", "Ir", "Ir", "Ir", "Ir", "Ir", "Ir", "Ir", "Ir", "Ir", "Ir", "Zr", "Zr", "Zr", "Zr", "Zr", "Zr", "Zr", "Zr", "Ir", "Ir", "Ir", "Ir", "Ir", "Ir", "Ir", "Ir"], "cartesian_positions_angstrom": [[-4.407, 5.452, -17.43], [-2.532, -0.23, -17.431], [-0.652, 5.435, -17.428], [-2.524, 3.592, -17.424], [-8.221, 5.438, -17.368], [-6.312, -0.184, -17.374], [-4.414, 1.682, -17.392], [-10.14, -0.193, -17.364], [-10.131, 3.564, -17.351], [-13.952, 3.572, -17.377], [-13.956, -0.207, -17.367], [-12.046, 1.682, -17.362], [-6.323, 3.559, -17.373], [-12.047, -2.08, -17.358], [-0.634, 1.685, -17.385], [-8.229, 1.7, -17.335], [-10.132, -2.068, -15.444], [-6.308, 5.426, -15.458], [-2.53, 1.686, -15.465], [-13.96, 1.691, -15.447], [-6.233, 1.703, -15.43], [-10.144, 1.688, -15.396], [-14.033, -2.084, -15.41], [-0.742, 7.232, -15.365], [-4.312, 3.664, -15.351], [-8.188, -0.175, -15.312], [-4.353, -0.286, -15.331], [-12.057, -0.215, -15.276], [-12.069, 3.592, -15.282], [-0.73, 3.664, -15.29], [-8.211, 3.557, -15.126], [-2.589, 5.435, -14.055], [-9.494, -2.385, -13.11], [-6.13, -1.435, -13.102], [-14.612, 1.361, -13.087], [-6.942, 1.948, -13.082], [-2.255, 1.411, -13.029], [-13.425, -2.398, -13.021], [-10.644, 1.297, -12.996], [-4.617, 0.614, -11.996], [-8.457, -0.115, -11.925], [-0.24, 7.419, -11.918], [-11.309, 3.681, -11.872], [-12.737, -0.042, -11.848], [-2.91, 3.835, -11.834], [-5.603, 3.856, -11.708], [-4.383, 0.061, -9.41], [-8.674, -0.016, -9.328], [-0.054, 7.514, -9.32], [-10.929, 3.73, -9.297], [-12.996, -0.028, -9.271], [-2.128, 3.791, -9.301], [-6.544, 3.782, -9.228], [-15.214, -1.268, -8.397], [-10.827, -1.289, -8.384], [-13.098, 2.493, -8.382], [-6.487, -1.236, -8.387], [-8.707, 2.491, -8.403], [-2.244, 6.285, -8.398], [-4.329, 2.549, -8.384], [-15.211, -1.255, -5.757], [-10.865, -1.255, -5.757], [-13.038, 2.509, -5.757], [-6.519, -1.255, -5.757], [-8.692, 2.509, -5.757], [-2.173, 6.273, -5.757], [-4.346, 2.509, -5.757], [-13.038, 0.0, -4.877], [-8.692, 0.0, -4.877], [-10.865, 3.764, -4.877], [-4.346, 0.0, -4.877], [-6.519, 3.764, -4.877], [0.0, 0.0, -4.877], [-2.173, 3.764, -4.877], [-13.038, 0.0, -2.212], [-8.692, 0.0, -2.212], [-10.865, 3.764, -2.212], [-4.346, 0.0, -2.212], [-6.519, 3.764, -2.212], [0.0, 0.0, -2.212], [-2.173, 3.764, -2.212], [-15.211, -1.255, -1.332], [-10.865, -1.255, -1.332], [-13.038, 2.509, -1.332], [-6.519, -1.255, -1.332], [-8.692, 2.509, -1.332], [-2.173, 6.273, -1.332], [-4.346, 2.509, -1.332], [-15.211, -1.255, 1.332], [-10.865, -1.255, 1.332], [-13.038, 2.509, 1.332], [-6.519, -1.255, 1.332], [-8.692, 2.509, 1.332], [-2.173, 6.273, 1.332], [-4.346, 2.509, 1.332], [-13.038, 0.0, 2.212], [-8.692, 0.0, 2.212], [-10.865, 3.764, 2.212], [-4.346, 0.0, 2.212], [-6.519, 3.764, 2.212], [0.0, 0.0, 2.212], [-2.173, 3.764, 2.212], [-13.038, 0.0, 4.877], [-8.692, 0.0, 4.877], [-10.865, 3.764, 4.877], [-4.346, 0.0, 4.877], [-6.519, 3.764, 4.877], [0.0, 0.0, 4.877], [-2.173, 3.764, 4.877], [-15.211, -1.255, 5.757], [-10.865, -1.255, 5.757], [-13.038, 2.509, 5.757], [-6.519, -1.255, 5.757], [-8.692, 2.509, 5.757], [-2.173, 6.273, 5.757], [-4.346, 2.509, 5.757], [-15.158, -1.244, 8.425], [-10.832, -1.345, 8.449], [-12.969, 2.551, 8.488], [-6.545, -1.348, 8.448], [-8.688, 2.508, 8.456], [-2.219, 6.279, 8.421], [-4.413, 2.542, 8.476], [-4.412, 0.008, 9.14], [-12.964, 0.013, 9.146], [-8.687, -0.008, 9.156], [-15.208, 3.748, 9.134], [-2.184, 3.742, 9.132], [-10.796, 3.731, 9.499], [-6.577, 3.727, 9.496], [-1.541, 3.716, 11.738], [-0.628, -0.048, 11.767], [-4.797, -0.056, 11.881], [-12.496, -0.055, 11.882], [-8.65, -0.056, 11.927], [-10.519, 3.719, 12.175], [-6.778, 3.718, 12.175], [-12.297, 2.018, 13.638], [-4.99, 2.015, 13.633], [-12.295, -2.113, 13.64], [-4.989, 5.418, 13.64], [-8.644, 2.047, 13.684], [-8.645, 5.385, 13.687], [-1.03, 1.851, 13.652], [-1.028, 5.584, 13.652], [-6.797, -0.047, 13.677], [-10.492, -0.046, 13.681], [-3.01, -0.047, 13.683], [-14.253, -0.047, 13.701], [-14.297, 3.718, 13.748], [-2.997, 3.717, 13.756], [-4.863, -0.048, 15.576], [-8.643, -0.048, 15.582], [-12.412, -0.048, 15.596], [-1.065, -0.047, 15.665], [-2.96, 1.834, 15.668], [-2.959, 5.6, 15.667], [-14.321, -1.93, 15.676], [-14.32, 1.838, 15.675], [-10.526, 1.861, 15.694], [-6.758, 1.859, 15.689], [-10.526, -1.955, 15.694], [-6.761, 5.574, 15.69], [-1.003, 3.717, 15.676], [-12.417, 3.715, 15.749], [-4.868, 3.714, 15.747], [-8.642, 3.714, 15.77], [-8.645, 1.808, 17.777], [-12.459, 1.816, 17.759], [-1.035, 5.602, 17.73], [-4.827, 5.619, 17.745], [-8.645, -1.901, 17.776], [-12.459, -1.908, 17.757], [-1.034, 1.835, 17.73], [-4.828, 1.816, 17.748], [-6.738, -0.047, 17.696], [-10.554, -0.046, 17.705], [-14.353, -0.046, 17.728], [-2.93, 3.717, 17.716], [-6.74, 3.716, 17.731], [-10.55, 3.716, 17.731], [-14.35, 3.717, 17.726], [-2.933, -0.046, 17.719], [-6.737, 1.828, 19.774], [-10.554, 1.833, 19.778], [-14.35, 1.839, 19.786], [-2.928, 5.597, 19.773], [-6.736, 5.606, 19.77], [-10.555, -1.927, 19.775], [-14.349, -1.929, 19.786], [-2.927, 1.84, 19.772], [-8.647, -0.046, 19.78], [-12.453, -0.048, 19.793], [-1.034, 3.718, 19.785], [-4.835, 3.718, 19.769], [-8.644, 3.715, 19.784], [-12.448, 3.718, 19.79], [-1.034, -0.047, 19.781], [-4.828, -0.048, 19.766], [-8.66, 1.823, 21.797], [-12.452, 1.84, 21.828], [-1.031, 5.598, 21.832], [-4.826, 5.613, 21.789], [-8.654, -1.915, 21.781], [-12.452, -1.929, 21.843], [-1.039, 1.841, 21.827], [-4.821, 1.823, 21.78], [-6.738, -0.046, 21.824], [-10.559, -0.05, 21.834], [-14.344, -0.046, 21.847], [-2.936, 3.718, 21.838], [-6.739, 3.714, 21.821], [-10.549, 3.72, 21.835], [-14.356, 3.72, 21.849], [-2.929, -0.048, 21.83]]}, "structure_relaxed_in_r2scan": {"lattice_angstrom": [[0.0, 7.528, 0.0], [-15.211, -3.764, 0.0], [-4.222, -1.722, 41.313]], "species": ["Ir", "Ir", "Ir", "Ir", "Ir", "Ir", "Ir", "Ir", "Ir", "Ir", "Ir", "Ir", "Ir", "Ir", "Ir", "Ir", "Ir", "Ir", "Ir", "Ir", "Ir", "Ir", "Ir", "Zr", "Zr", "Zr", "Zr", "Zr", "Zr", "Zr", "Zr", "Se", "Se", "Se", "Se", "Se", "Se", "Se", "Se", "Cd", "Cd", "Cd", "Cd", "Cd", "Cd", "Cd", "Se", "Se", "Se", "Se", "Se", "Se", "Se", "Cd", "Cd", "Cd", "Cd", "Cd", "Cd", "Cd", "Se", "Se", "Se", "Se", "Se", "Se", "Se", "Cd", "Cd", "Cd", "Cd", "Cd", "Cd", "Cd", "Se", "Se", "Se", "Se", "Se", "Se", "Se", "Cd", "Cd", "Cd", "Cd", "Cd", "Cd", "Cd", "Se", "Se", "Se", "Se", "Se", "Se", "Se", "Cd", "Cd", "Cd", "Cd", "Cd", "Cd", "Cd", "Se", "Se", "Se", "Se", "Se", "Se", "Se", "Cd", "Cd", "Cd", "Cd", "Cd", "Cd", "Cd", "Se", "Se", "Se", "Se", "Se", "Se", "Se", "Cd", "Cd", "Cd", "Cd", "Cd", "Cd", "Cd", "Se", "Se", "Se", "Se", "Se", "Se", "Se", "Zr", "Zr", "Zr", "Zr", "Zr", "Zr", "Zr", "Zr", "Ir", "Ir", "Ir", "Ir", "Ir", "Ir", "Ir", "Ir", "Ir", "Ir", "Ir", "Ir", "Ir", "Ir", "Ir", "Ir", "Ir", "Ir", "Ir", "Ir", "Ir", "Ir", "Zr", "Zr", "Zr", "Zr", "Zr", "Zr", "Zr", "Zr", "Ir", "Ir", "Ir", "Ir", "Ir", "Ir", "Ir", "Ir", "Ir", "Ir", "Ir", "Ir", "Ir", "Ir", "Ir", "Ir", "Ir", "Ir", "Ir", "Ir", "Ir", "Ir", "Ir", "Ir", "Zr", "Zr", "Zr", "Zr", "Zr", "Zr", "Zr", "Zr", "Ir", "Ir", "Ir", "Ir", "Ir", "Ir", "Ir", "Ir"], "cartesian_positions_angstrom": [[-4.395, 5.454, -17.445], [-2.522, -0.234, -17.439], [-0.652, 5.429, -17.424], [-2.513, 3.58, -17.442], [-8.221, 5.438, -17.363], [-6.311, -0.194, -17.342], [-4.402, 1.684, -17.401], [-10.123, -0.202, -17.357], [-10.131, 3.561, -17.35], [-13.944, 3.559, -17.369], [-13.948, -0.211, -17.364], [-12.034, 1.668, -17.366], [-6.314, 3.554, -17.375], [-12.05, -2.091, -17.36], [-0.643, 1.673, -17.367], [-8.21, 1.688, -17.319], [-10.128, -2.057, -15.415], [-6.31, 5.394, -15.414], [-2.558, 1.676, -15.402], [-13.952, 1.694, -15.412], [-6.158, 1.73, -15.373], [-10.147, 1.667, -15.374], [-14.045, -2.092, -15.381], [-0.747, 7.215, -15.367], [-4.265, 3.71, -15.38], [-8.149, -0.158, -15.27], [-4.349, -0.325, -15.338], [-12.069, -0.23, -15.268], [-12.052, 3.584, -15.277], [-0.729, 3.665, -15.303], [-8.237, 3.551, -15.167], [-2.585, 5.451, -13.971], [-9.458, -2.41, -13.109], [-6.083, -1.4, -13.094], [-14.622, 1.261, -13.095], [-7.147, 1.961, -13.118], [-2.116, 1.376, -13.016], [-13.383, -2.473, -13.038], [-10.698, 1.258, -13.009], [-4.645, 0.847, -12.142], [-8.495, -0.158, -11.924], [-0.18, 7.324, -11.932], [-11.282, 3.636, -11.887], [-12.741, -0.123, -11.86], [-2.912, 3.737, -11.858], [-5.621, 3.791, -11.765], [-4.382, 0.1, -9.468], [-8.669, -0.004, -9.306], [-0.054, 7.525, -9.306], [-10.937, 3.736, -9.282], [-12.992, -0.026, -9.261], [-2.141, 3.826, -9.287], [-6.561, 3.816, -9.238], [-15.221, -1.246, -8.43], [-10.815, -1.283, -8.403], [-13.11, 2.495, -8.4], [-6.449, -1.198, -8.419], [-8.709, 2.514, -8.433], [-2.284, 6.335, -8.43], [-4.349, 2.56, -8.419], [-15.211, -1.255, -5.757], [-10.865, -1.255, -5.757], [-13.038, 2.509, -5.757], [-6.519, -1.255, -5.757], [-8.692, 2.509, -5.757], [-2.173, 6.273, -5.757], [-4.346, 2.509, -5.757], [-13.038, 0.0, -4.877], [-8.692, 0.0, -4.877], [-10.865, 3.764, -4.877], [-4.346, 0.0, -4.877], [-6.519, 3.764, -4.877], [0.0, 0.0, -4.877], [-2.173, 3.764, -4.877], [-13.038, 0.0, -2.212], [-8.692, 0.0, -2.212], [-10.865, 3.764, -2.212], [-4.346, 0.0, -2.212], [-6.519, 3.764, -2.212], [0.0, 0.0, -2.212], [-2.173, 3.764, -2.212], [-15.211, -1.255, -1.332], [-10.865, -1.255, -1.332], [-13.038, 2.509, -1.332], [-6.519, -1.255, -1.332], [-8.692, 2.509, -1.332], [-2.173, 6.273, -1.332], [-4.346, 2.509, -1.332], [-15.211, -1.255, 1.332], [-10.865, -1.255, 1.332], [-13.038, 2.509, 1.332], [-6.519, -1.255, 1.332], [-8.692, 2.509, 1.332], [-2.173, 6.273, 1.332], [-4.346, 2.509, 1.332], [-13.038, 0.0, 2.212], [-8.692, 0.0, 2.212], [-10.865, 3.764, 2.212], [-4.346, 0.0, 2.212], [-6.519, 3.764, 2.212], [0.0, 0.0, 2.212], [-2.173, 3.764, 2.212], [-13.038, 0.0, 4.877], [-8.692, 0.0, 4.877], [-10.865, 3.764, 4.877], [-4.346, 0.0, 4.877], [-6.519, 3.764, 4.877], [0.0, 0.0, 4.877], [-2.173, 3.764, 4.877], [-15.211, -1.255, 5.757], [-10.865, -1.255, 5.757], [-13.038, 2.509, 5.757], [-6.519, -1.255, 5.757], [-8.692, 2.509, 5.757], [-2.173, 6.273, 5.757], [-4.346, 2.509, 5.757], [-15.155, -1.256, 8.393], [-10.831, -1.336, 8.415], [-12.97, 2.546, 8.452], [-6.535, -1.337, 8.415], [-8.681, 2.51, 8.424], [-2.208, 6.27, 8.394], [-4.395, 2.544, 8.45], [-4.393, 0.007, 9.169], [-12.972, 0.01, 9.175], [-8.683, -0.008, 9.182], [-15.197, 3.741, 9.176], [-2.17, 3.738, 9.18], [-10.792, 3.737, 9.494], [-6.57, 3.736, 9.495], [-1.446, 3.722, 11.746], [-0.664, -0.04, 11.756], [-4.809, -0.051, 11.852], [-12.49, -0.045, 11.85], [-8.65, -0.048, 11.895], [-10.535, 3.724, 12.135], [-6.766, 3.722, 12.138], [-12.291, 2.025, 13.608], [-4.993, 2.022, 13.606], [-12.298, -2.111, 13.606], [-5.002, 5.418, 13.611], [-8.647, 2.044, 13.667], [-8.65, 5.396, 13.668], [-1.037, 1.846, 13.635], [-1.037, 5.599, 13.636], [-6.788, -0.041, 13.651], [-10.508, -0.045, 13.654], [-3.023, -0.047, 13.641], [-14.259, -0.038, 13.648], [-14.304, 3.718, 13.71], [-2.99, 3.725, 13.713], [-4.869, -0.041, 15.579], [-8.648, -0.043, 15.568], [-12.422, -0.044, 15.585], [-1.06, -0.042, 15.665], [-2.961, 1.836, 15.642], [-2.964, 5.604, 15.644], [-14.327, -1.923, 15.648], [-14.326, 1.839, 15.647], [-10.534, 1.866, 15.677], [-6.756, 1.867, 15.675], [-10.538, -1.95, 15.679], [-6.762, 5.574, 15.677], [-1.015, 3.721, 15.669], [-12.41, 3.721, 15.709], [-4.881, 3.718, 15.71], [-8.649, 3.719, 15.746], [-8.65, 1.803, 17.768], [-12.462, 1.823, 17.757], [-1.036, 5.603, 17.728], [-4.827, 5.618, 17.743], [-8.651, -1.891, 17.77], [-12.464, -1.911, 17.756], [-1.035, 1.838, 17.73], [-4.828, 1.823, 17.748], [-6.734, -0.043, 17.711], [-10.566, -0.045, 17.72], [-14.35, -0.044, 17.735], [-2.928, 3.721, 17.731], [-6.747, 3.72, 17.729], [-10.55, 3.719, 17.729], [-14.357, 3.72, 17.737], [-2.934, -0.041, 17.725], [-6.742, 1.834, 19.788], [-10.555, 1.838, 19.804], [-14.352, 1.837, 19.806], [-2.933, 5.601, 19.793], [-6.742, 5.605, 19.786], [-10.556, -1.923, 19.804], [-14.35, -1.923, 19.809], [-2.933, 1.834, 19.794], [-8.654, -0.044, 19.805], [-12.457, -0.046, 19.822], [-1.035, 3.72, 19.808], [-4.839, 3.722, 19.788], [-8.648, 3.719, 19.799], [-12.456, 3.721, 19.813], [-1.034, -0.043, 19.806], [-4.831, -0.045, 19.794], [-8.661, 1.825, 21.833], [-12.451, 1.84, 21.876], [-1.038, 5.599, 21.875], [-4.826, 5.612, 21.834], [-8.659, -1.911, 21.824], [-12.452, -1.925, 21.889], [-1.038, 1.837, 21.872], [-4.825, 1.823, 21.824], [-6.74, -0.046, 21.844], [-10.56, -0.045, 21.869], [-14.35, -0.042, 21.888], [-2.935, 3.718, 21.863], [-6.741, 3.718, 21.849], [-10.555, 3.722, 21.86], [-14.352, 3.718, 21.879], [-2.932, -0.045, 21.865]]}}, {"contact_face": "(210)", "contact_strains_percent": [-1.7, -4.8], "area_angstrom2": 65.4, "formula": "Cd28Ir40Se32Zr17", "electron_barrier_eV": -0.5, "hole_barrier_eV": 1.92, "interface_energy_J_per_m2": 1.04, "rough_electron_barrier_at_the_opposite_face_eV": 0.43, "k_mesh": [4, 4, 1], "largest_force_eV_per_angstrom": 0.052, "relaxation_settled": true, "thickest_mixed_layer_angstrom": 0.2, "contact_atoms": 57, "contact_atoms_over_3.6_angstrom_from_the_semiconductors": 36, "structure_from_the_learned_potential": {"lattice_angstrom": [[0.0, 7.528, 0.0], [-8.692, 0.0, 0.0], [-1.985, 1.817, 39.943]], "species": ["Ir", "Ir", "Ir", "Ir", "Zr", "Ir", "Ir", "Zr", "Ir", "Ir", "Zr", "Cd", "Zr", "Ir", "Se", "Se", "Se", "Cd", "Se", "Cd", "Cd", "Se", "Se", "Se", "Se", "Cd", "Cd", "Cd", "Cd", "Se", "Se", "Se", "Se", "Cd", "Cd", "Cd", "Cd", "Se", "Se", "Se", "Se", "Cd", "Cd", "Cd", "Cd", "Se", "Se", "Se", "Se", "Cd", "Cd", "Cd", "Cd", "Se", "Se", "Se", "Se", "Cd", "Cd", "Cd", "Cd", "Se", "Se", "Se", "Se", "Cd", "Cd", "Cd", "Cd", "Se", "Se", "Se", "Se", "Zr", "Zr", "Zr", "Ir", "Ir", "Ir", "Ir", "Ir", "Ir", "Zr", "Zr", "Ir", "Ir", "Ir", "Ir", "Ir", "Zr", "Zr", "Ir", "Ir", "Ir", "Ir", "Ir", "Ir", "Zr", "Zr", "Ir", "Ir", "Ir", "Ir", "Ir", "Ir", "Zr", "Zr", "Ir", "Ir", "Ir", "Ir", "Ir", "Ir", "Zr", "Zr", "Ir", "Ir"], "cartesian_positions_angstrom": [[-1.529, 4.072, -16.762], [-1.552, 0.361, -16.758], [-5.899, 2.234, -16.742], [-5.851, 5.964, -16.673], [-4.121, 0.417, -15.84], [-8.495, 2.17, -15.876], [-8.523, 6.016, -15.804], [-4.111, 3.981, -15.724], [-2.432, 5.977, -15.018], [-6.763, 4.089, -14.929], [-0.77, 3.933, -14.148], [-6.434, 1.357, -14.087], [-0.932, 0.533, -14.092], [-5.043, 6.083, -14.026], [-3.076, 2.252, -13.778], [-7.564, 6.105, -13.478], [-2.863, 6.061, -12.635], [-6.231, 3.517, -12.176], [-0.16, 2.265, -12.064], [-4.987, 0.437, -11.875], [-2.306, 3.726, -11.35], [-6.463, 3.807, -9.512], [-4.372, 0.034, -9.355], [0.055, 7.468, -9.509], [-2.182, 3.776, -8.839], [-6.584, 6.291, -8.424], [-8.564, 2.35, -8.471], [-2.052, 6.445, -8.413], [-4.477, 2.493, -8.382], [-6.519, 6.273, -5.757], [-8.692, 2.509, -5.757], [-2.173, 6.273, -5.757], [-4.346, 2.509, -5.757], [-4.346, 0.0, -4.877], [-6.519, 3.764, -4.877], [0.0, 0.0, -4.877], [-2.173, 3.764, -4.877], [-4.346, 0.0, -2.212], [-6.519, 3.764, -2.212], [0.0, 0.0, -2.212], [-2.173, 3.764, -2.212], [-6.519, 6.273, -1.332], [-8.692, 2.509, -1.332], [-2.173, 6.273, -1.332], [-4.346, 2.509, -1.332], [-6.519, 6.273, 1.332], [-8.692, 2.509, 1.332], [-2.173, 6.273, 1.332], [-4.346, 2.509, 1.332], [-4.346, 0.0, 2.212], [-6.519, 3.764, 2.212], [0.0, 0.0, 2.212], [-2.173, 3.764, 2.212], [-4.346, 0.0, 4.877], [-6.519, 3.764, 4.877], [0.0, 0.0, 4.877], [-2.173, 3.764, 4.877], [-6.519, 6.273, 5.757], [-8.692, 2.509, 5.757], [-2.173, 6.273, 5.757], [-4.346, 2.509, 5.757], [-6.41, 6.22, 8.496], [-8.72, 2.437, 8.388], [-2.248, 6.378, 8.411], [-4.554, 2.488, 8.517], [-2.296, 3.757, 8.751], [-8.646, 7.414, 9.142], [-4.37, 0.06, 9.598], [-6.738, 3.772, 9.502], [-1.575, 4.039, 11.302], [-7.67, 0.343, 11.793], [-3.06, 0.238, 12.12], [-6.466, 4.054, 12.205], [-3.82, 4.025, 12.757], [-0.857, 2.142, 13.196], [-0.86, 5.93, 13.202], [-5.461, 0.256, 13.196], [-3.472, 1.908, 14.057], [-3.471, 6.138, 14.075], [-7.908, 4.031, 14.182], [-7.864, 0.263, 14.258], [-1.801, 4.032, 14.973], [-6.083, 5.867, 14.988], [-6.081, 2.192, 14.973], [-1.684, 0.265, 15.171], [-4.353, 4.026, 15.867], [-0.041, 5.881, 15.94], [-0.04, 2.179, 15.94], [-4.397, 0.266, 16.03], [-2.643, 2.168, 16.872], [-2.643, 5.891, 16.873], [-6.98, 4.028, 16.864], [-6.971, 0.267, 16.829], [-0.892, 4.028, 17.786], [-0.896, 0.266, 17.775], [-5.252, 2.17, 17.733], [-5.251, 5.888, 17.729], [-7.855, 2.146, 18.669], [-7.855, 5.914, 18.67], [-3.51, 4.027, 18.695], [-3.514, 0.268, 18.661], [-6.13, 4.034, 19.58], [-6.134, 0.262, 19.569], [-1.776, 2.134, 19.602], [-1.777, 5.922, 19.591], [-4.406, 2.129, 20.458], [-4.393, 5.933, 20.45], [-0.04, 4.027, 20.481], [-0.035, 0.265, 20.48], [-2.661, 4.021, 21.394], [-2.66, 0.268, 21.428], [-6.986, 2.135, 21.427], [-6.99, 5.926, 21.422], [-0.872, 2.117, 22.281], [-0.903, 5.944, 22.275], [-5.246, 4.053, 22.245], [-5.281, 0.248, 22.333]]}, "structure_relaxed_in_r2scan": {"lattice_angstrom": [[0.0, 7.528, 0.0], [-8.692, 0.0, 0.0], [-2.003, 1.82, 39.96]], "species": ["Ir", "Ir", "Ir", "Ir", "Zr", "Ir", "Ir", "Zr", "Ir", "Ir", "Zr", "Cd", "Zr", "Ir", "Se", "Se", "Se", "Cd", "Se", "Cd", "Cd", "Se", "Se", "Se", "Se", "Cd", "Cd", "Cd", "Cd", "Se", "Se", "Se", "Se", "Cd", "Cd", "Cd", "Cd", "Se", "Se", "Se", "Se", "Cd", "Cd", "Cd", "Cd", "Se", "Se", "Se", "Se", "Cd", "Cd", "Cd", "Cd", "Se", "Se", "Se", "Se", "Cd", "Cd", "Cd", "Cd", "Se", "Se", "Se", "Se", "Cd", "Cd", "Cd", "Cd", "Se", "Se", "Se", "Se", "Zr", "Zr", "Zr", "Ir", "Ir", "Ir", "Ir", "Ir", "Ir", "Zr", "Zr", "Ir", "Ir", "Ir", "Ir", "Ir", "Zr", "Zr", "Ir", "Ir", "Ir", "Ir", "Ir", "Ir", "Zr", "Zr", "Ir", "Ir", "Ir", "Ir", "Ir", "Ir", "Zr", "Zr", "Ir", "Ir", "Ir", "Ir", "Ir", "Ir", "Zr", "Zr", "Ir", "Ir"], "cartesian_positions_angstrom": [[-1.544, 4.055, -16.789], [-1.559, 0.356, -16.782], [-5.908, 2.24, -16.743], [-5.863, 5.959, -16.661], [-4.133, 0.409, -15.873], [-8.502, 2.212, -15.905], [-8.526, 5.993, -15.834], [-4.102, 3.989, -15.769], [-2.435, 6.003, -15.017], [-6.776, 4.069, -14.966], [-0.807, 3.946, -14.164], [-6.47, 1.326, -14.134], [-0.916, 0.579, -14.177], [-5.116, 6.072, -13.972], [-3.086, 2.257, -13.742], [-7.593, 6.087, -13.49], [-2.906, 5.98, -12.664], [-6.143, 3.618, -12.222], [-0.05, 2.292, -12.123], [-4.946, 0.388, -11.889], [-2.317, 3.607, -11.393], [-6.47, 3.823, -9.502], [-4.373, 0.048, -9.332], [0.045, 7.486, -9.475], [-2.179, 3.776, -8.87], [-6.587, 6.295, -8.427], [-8.567, 2.378, -8.488], [-2.073, 6.439, -8.428], [-4.477, 2.521, -8.385], [-6.519, 6.273, -5.757], [-8.692, 2.509, -5.757], [-2.173, 6.273, -5.757], [-4.346, 2.509, -5.757], [-4.346, 0.0, -4.877], [-6.519, 3.764, -4.877], [0.0, 0.0, -4.877], [-2.173, 3.764, -4.877], [-4.346, 0.0, -2.212], [-6.519, 3.764, -2.212], [0.0, 0.0, -2.212], [-2.173, 3.764, -2.212], [-6.519, 6.273, -1.332], [-8.692, 2.509, -1.332], [-2.173, 6.273, -1.332], [-4.346, 2.509, -1.332], [-6.519, 6.273, 1.332], [-8.692, 2.509, 1.332], [-2.173, 6.273, 1.332], [-4.346, 2.509, 1.332], [-4.346, 0.0, 2.212], [-6.519, 3.764, 2.212], [0.0, 0.0, 2.212], [-2.173, 3.764, 2.212], [-4.346, 0.0, 4.877], [-6.519, 3.764, 4.877], [0.0, 0.0, 4.877], [-2.173, 3.764, 4.877], [-6.519, 6.273, 5.757], [-8.692, 2.509, 5.757], [-2.173, 6.273, 5.757], [-4.346, 2.509, 5.757], [-6.446, 6.202, 8.471], [-8.758, 2.378, 8.363], [-2.337, 6.389, 8.423], [-4.57, 2.453, 8.507], [-2.31, 3.751, 8.762], [-8.702, 7.336, 9.21], [-4.495, 0.056, 9.738], [-6.782, 3.732, 9.472], [-1.564, 4.045, 11.282], [-7.684, 0.457, 11.756], [-2.965, 0.26, 12.259], [-6.46, 4.172, 12.114], [-3.845, 4.032, 12.67], [-0.82, 2.171, 13.204], [-0.822, 5.9, 13.211], [-5.413, 0.262, 13.108], [-3.466, 1.986, 14.035], [-3.46, 6.075, 14.043], [-7.837, 4.03, 14.113], [-7.828, 0.257, 14.206], [-1.774, 4.034, 14.962], [-6.043, 5.905, 15.0], [-6.049, 2.16, 14.995], [-1.686, 0.265, 15.113], [-4.327, 4.029, 15.846], [-0.003, 5.879, 15.914], [-0.012, 2.182, 15.908], [-4.329, 0.269, 15.979], [-2.617, 2.173, 16.863], [-2.618, 5.886, 16.862], [-6.955, 4.032, 16.848], [-6.955, 0.269, 16.814], [-0.872, 4.029, 17.771], [-0.879, 0.265, 17.73], [-5.233, 2.155, 17.723], [-5.234, 5.907, 17.719], [-7.842, 2.148, 18.659], [-7.843, 5.916, 18.67], [-3.495, 4.027, 18.666], [-3.499, 0.271, 18.642], [-6.122, 4.03, 19.555], [-6.125, 0.27, 19.558], [-1.77, 2.139, 19.576], [-1.773, 5.924, 19.564], [-4.403, 2.13, 20.45], [-4.398, 5.929, 20.438], [-0.044, 4.022, 20.466], [-0.041, 0.269, 20.466], [-2.671, 4.021, 21.39], [-2.657, 0.263, 21.396], [-7.002, 2.136, 21.416], [-6.996, 5.931, 21.408], [-0.889, 2.114, 22.283], [-0.917, 5.953, 22.238], [-5.269, 4.044, 22.233], [-5.291, 0.258, 22.336]]}}], "notes_on_the_results": {"notes": ["in cells 1, 2, 3 and 4 the two interfaces together are rich in the semiconductor's anions, as the search could choose among a face's endings and add atoms; a real contact with fewer to draw on could have another barrier", "at electron barriers under 0.16 eV the Fermi level is inside r²SCAN's own conduction band, whose electrons may hold the barrier up", "in 1 of its 4 cells the two crystals have mixed, so the interface isn't abrupt: the barrier there is that of the mixed layer found, and not of the contact's own crystal and face, and the interface energy includes the heat of that reaction, as far as this thin cell and short search let it go", "the search could add or remove atoms at the chemical potentials given, as if from a reservoir, and the interface energy includes what that gained; had the two crystals been their only source, with pure elements left over, the same cells would give 1.88 J/m², or less if those elements reacted in turn", "the calculated gap is 0.2 to 0.4 eV narrower than the measured one"]}, "run_times": ["structure search with the learned potential PET-MAD, 4 runs (117 to 215 atoms): 652 to 1,431 s each on 16 vCPUs (AMD EPYC, Intel Xeon).", "r²SCAN relaxation in our DFT code, 2 runs (200 to 215 atoms): 332 to 514 s each on 60 vCPUs (AMD EPYC).", "r²SCAN single point in our DFT code (200 atoms): 2,822 s on 60 vCPUs (AMD EPYC).", "r²SCAN relaxation in our DFT code, 2 runs (117 to 149 atoms): 381 to 1,370 s each on 16 vCPUs (AMD EPYC).", "r²SCAN single point in our DFT code, 2 runs (149 to 215 atoms): 311 to 454 s each on 60 vCPUs (AMD EPYC, Intel Xeon).", "r²SCAN single point in our DFT code (117 atoms): 296 s on 16 vCPUs (AMD EPYC)."]}